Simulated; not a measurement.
{"property": "hyperfine couplings of a paramagnetic defect, as ESR and ENDOR would see them", "host": "silicon", "formula": "Si", "defect": "N on a site of Si", "symbol": "N_Si", "charge": 0, "spin_S": "1/2", "method": "Every coupling is calculated by DFT, and not measured, in the plane-wave PAW program VASP 6.6.1 (a patched build), with the tensors as in Szász, Hornos, Marsman and Gali (Phys. Rev. B 88, 075202). Each is under its method's name: the screened hybrid HSE06; DD-PBE0, an unscreened hybrid with a share of 1/ε∞ = 0.089 of exact exchange (with ε∞ from HSE06 in our DFT code); the meta-GGA r²SCAN; or the GGA PBEsol. With less exact exchange a trapped carrier tends to spread further. The cell has 216 sites, on r²SCAN's lattice from our DFT code, with the Γ point alone, a cutoff of 400 eV and the PAW files N and Si_GW. The starting structure and the spin came from an earlier search over sites, shapes and spins, in r²SCAN and HSE06 in our DFT code. HSE06 relaxed it at that spin, aiming at forces under 0.05 eV/Å. Each method was then made self-consistent at that one structure and spin, from HSE06's orbitals. To show the one k-point's error, which is probably smaller in the hybrids, PBEsol was also run on a 2×2×2 Monkhorst–Pack mesh. The contact term includes VASP's perturbative term for the core's polarisation at N, which VASP finds with a GGA's potential in every method. It leaves out the frozen core's polarisation at Si. The calculation is scalar-relativistic, with no spin–orbit coupling, and so has no g shift and no orbital term. It has no vibrations either. Nuclear spins, moments and abundances are from EasySpin's table, after Stone (IAEA INDC(NDS)-0658 and 0650).", "lab_check": "For nuclei other than transition-metal guests' own, the method passed its check against 73 measured couplings of 45 centres: HSE06's median error in a coupling's size was 7%, with 65 within 30%. DD-PBE0's was 7%, r²SCAN's 10% and PBEsol's 19%. HSE06's median error in 16 measured quadrupole couplings' sizes was 8%, and 58 of 71 centres had the point group of their source's model. Signs weren't checked, and many of the measured values were read from abstracts or from others' tables. Another 8 measured centres have no finished calculation.", "known_error": "In tests in HSE06 on a few centres, the largest coupling of the atom with the most spin changed by up to 7% in a cell twice as large (5 centres, in SiC, AlN, Si₃N₄ and HfO₂), by up to 3% with a higher cutoff and finer grids (9 centres), and by under 1% when relaxed further (10). In the first two of those tests, weaker couplings changed by up to 11% and 6%. All of those were at the Γ point. For five more centres in smaller cells of InGaZnO₄, In₂O₃ and ZnO, three of them at a mean-value point, the higher cutoff and finer grids changed none by over 4%. In narrower gaps the spin reaches further, and the errors are larger: for Se⁺ in Si, in PBEsol, 512 sites on a mesh changed the nearest Si's coupling by about 20%, and a weaker one by over a factor of two. Each PAW file was tested on a few small radicals or free ions, against all-electron X2C in PySCF in the same functional, with the coupling's operator by our own code. Each isotope below has VASP's error in a for the worst test with s-like spin, and for the worst with pure p or d spin, whose a comes from polarisation alone, where there was such a test. Those errors are percentages of the all-electron HSE06 value, and a positive one lies on the side away from zero. With p or d spin, much of r²SCAN's and PBEsol's difference from HSE06 in a is this error in the core's treatment, so b and the atoms' spins compare the functionals more fairly. The field gradients weren't tested in that way. Quadrupole couplings of B, Zn, Ga, Ge and In may be somewhat off. Searching 61 defects again, with three times the random moves, found a lower state at 7 of their 183 stable charges (4%).", "definitions": "Couplings are for H = S·A·I, with the state's whole spin S, and include the sign of the isotope's magnetic moment. The isotropic part a is the contact term. The axial part b is half of the dipolar principal value of largest size, so an axial tensor has a + 2b along its axis and a − b across it. At g = 2, 28.0 MHz splits a line by 1 mT. Vzz is the electric field gradient's principal value of largest size, and η is |Vxx − Vyy|/|Vzz|. In the methods other than HSE06, b and Vzz are from the principal values whose axes lie nearest to HSE06's. An atom's spin is the net spin, in electrons, of all the space that is nearer to it than to any other atom, so a vacancy's is shared among its neighbours. The parts by angular momentum are those within its PAW sphere, which misses much of a diffuse orbital and can take in some of a neighbour's. Places are in Å from the defect's middle. They and the axes are in the Cartesian frame of the primitive cell below. A small v is a vacancy.", "structure_in_HSE06": {"in_words": "One N lies 0.58 Å from a 4-fold site of Si, with 3 Si at 1.84 Å.", "atoms_as_element_x_y_z_spin": ["N 0.00 0.00 0.00 0.07", "Si 1.35 0.88 0.88 0.01", "Si -0.88 -1.35 0.88 0.01", "Si -0.89 0.88 -1.35 0.01", "Si 1.81 -1.81 -1.81 0.55"]}, "spin_on_all_atoms_by_element": {"HSE06": {"N": 0.07, "Si": 0.93}, "DD-PBE0": {"N": 0.07, "Si": 0.93}, "r²SCAN": {"N": 0.07, "Si": 0.93}, "PBEsol": {"N": 0.06, "Si": 0.94}, "PBEsol on the mesh": {"N": 0.07, "Si": 0.93}}, "isotopes": {"¹⁴N": {"I": "1", "γ/2π_MHz/T": 3.078, "Q_barn": 0.02044, "natural_abundance_percent": 99.632, "tests_on_radicals": {"with s-like spin": {"all_electron_a_in_HSE06_MHz": 127, "VASP's_error_percent": {"HSE06": 2, "r²SCAN": 13, "PBEsol": 5}}, "with pure p spin": {"all_electron_a_in_HSE06_MHz": 26.2, "VASP's_error_percent": {"HSE06": 6, "r²SCAN": 67, "PBEsol": 22}}, "VASP's_error_in_b_in_HSE06_percent": 3}}, "²⁹Si": {"I": "1/2", "γ/2π_MHz/T": -8.465, "natural_abundance_percent": 4.6832, "tests_on_radicals": {"with s-like spin": {"all_electron_a_in_HSE06_MHz": -416, "VASP's_error_percent": {"HSE06": 1, "r²SCAN": -5, "PBEsol": 2}}, "with pure p spin": {"all_electron_a_in_HSE06_MHz": -145, "VASP's_error_percent": {"HSE06": 3, "r²SCAN": -15, "PBEsol": 8}}, "VASP's_error_in_b_in_HSE06_percent": -1}}}, "about_the_shells": "No symmetry was imposed on the runs. The approximate point group has those of the crystal's operations that keep the nearby atoms within 0.07 Å (0.2 Å in a flexible network, if its bonds match), and the main spins and their couplings within 15%, in HSE06 or on a mesh if one was run. Spins and tensors are averaged over it, since the supercell and its k-point often have less symmetry than the defect. Where they split like nuclei by more than that, the group found is too low. A shell is the nuclei of one element that lie about as far from the defect's middle and whose principal values match within about 5% of the largest, by symmetry or by chance. Its values are their mean, and its place, neighbours and axis are those of one of them. Only the defect's own atoms, those with the most spin and the most strongly coupled are given, and none that lies nearly as close to the defect's image in the next cell. The values are for one frozen structure, whose spin can be gathered on fewer atoms than ESR finds. A real centre that hops or tunnels between like distortions shows their average, and one on another of the host's sites may differ.", "approximate_point_group": "C3v", "shells": [{"nucleus": "¹⁴N", "count": 1, "role": "the defect's own", "place_Å": "0.00 0.00 0.00", "from_the_nearest_atom_with_the_most_spin_Å": 3.14, "neighbours": "3 Si at 1.84 Å", "spin_on_each_atom": {"HSE06": 0.072, "DD-PBE0": 0.069, "r²SCAN": 0.071, "PBEsol": 0.061, "PBEsol on the mesh": 0.075}, "spin_in_its_sphere_in_HSE06": {"s": 0.011, "p": 0.029}, "isotropic_a_MHz": {"HSE06": 34.5, "DD-PBE0": 36.9, "r²SCAN": 37.9, "PBEsol": 40.6, "PBEsol on the mesh": 33.0}, "core's_part_of_a_in_HSE06_MHz": -1.53, "axial_b_MHz": {"HSE06": 2.18, "DD-PBE0": 1.95, "r²SCAN": 2.15, "PBEsol": 1.35, "PBEsol on the mesh": 2.32}, "principal_values_in_HSE06_MHz": [38.8, 32.3, 32.3], "axis_of_b_in_HSE06": "0.58 -0.58 -0.58", "quadrupole_coupling_eQVzz/h_MHz": {"HSE06": -3.1, "DD-PBE0": -2.93, "r²SCAN": -2.98, "PBEsol": -2.67, "PBEsol on the mesh": -2.73}, "η_in_HSE06": 0.0}, {"nucleus": "²⁹Si", "count": 1, "role": "the one with the most spin in HSE06", "place_Å": "1.81 -1.81 -1.81", "neighbours": "3 Si at 2.32 Å", "spin_on_each_atom": {"HSE06": 0.552, "DD-PBE0": 0.501, "r²SCAN": 0.538, "PBEsol": 0.399, "PBEsol on the mesh": 0.454}, "spin_in_its_sphere_in_HSE06": {"s": 0.029, "p": 0.19, "d": -0.002}, "isotropic_a_MHz": {"HSE06": -227, "DD-PBE0": -186, "r²SCAN": -257, "PBEsol": -140, "PBEsol on the mesh": -177}, "axial_b_MHz": {"HSE06": -60.6, "DD-PBE0": -55.7, "r²SCAN": -59.5, "PBEsol": -44.5, "PBEsol on the mesh": -50.5}, "principal_values_in_HSE06_MHz": [-348, -167, -167], "axis_of_b_in_HSE06": "0.58 -0.58 -0.58"}, {"nucleus": "²⁹Si", "count": 3, "place_Å": "1.72 -4.45 -4.45", "from_the_nearest_atom_with_the_most_spin_Å": 3.73, "neighbours": "4 Si at 2.35 Å", "spin_on_each_atom": {"HSE06": 0.035, "DD-PBE0": 0.035, "r²SCAN": 0.034, "PBEsol": 0.034, "PBEsol on the mesh": 0.035}, "spin_in_its_sphere_in_HSE06": {"s": 0.004, "p": 0.01, "d": 0.002}, "isotropic_a_MHz": {"HSE06": -32.8, "DD-PBE0": -30.1, "r²SCAN": -33.7, "PBEsol": -25.9, "PBEsol on the mesh": -25.9}, "axial_b_MHz": {"HSE06": -3.92, "DD-PBE0": -3.86, "r²SCAN": -3.96, "PBEsol": -3.69, "PBEsol on the mesh": -3.76}, "principal_values_in_HSE06_MHz": [-40.6, -29.6, -28.2], "axis_of_b_in_HSE06": "0.66 -0.53 -0.53"}, {"nucleus": "²⁹Si", "count": 3, "place_Å": "0.34 -5.80 -5.80", "from_the_nearest_atom_with_the_most_spin_Å": 5.83, "neighbours": "4 Si at 2.35 to 2.36 Å", "spin_on_each_atom": {"HSE06": 0.018, "DD-PBE0": 0.018, "r²SCAN": 0.018, "PBEsol": 0.017, "PBEsol on the mesh": 0.019}, "spin_in_its_sphere_in_HSE06": {"s": 0.002, "p": 0.006}, "isotropic_a_MHz": {"HSE06": -17.7, "DD-PBE0": -17.8, "r²SCAN": -18.7, "PBEsol": -17.3, "PBEsol on the mesh": -18.7}, "axial_b_MHz": {"HSE06": -1.98, "DD-PBE0": -1.97, "r²SCAN": -2.0, "PBEsol": -1.81, "PBEsol on the mesh": -2.05}, "principal_values_in_HSE06_MHz": [-21.7, -16.0, -15.5], "axis_of_b_in_HSE06": "0.59 0.57 0.57"}, {"nucleus": "²⁹Si", "count": 3, "place_Å": "0.35 -3.10 -3.09", "from_the_nearest_atom_with_the_most_spin_Å": 2.32, "neighbours": "4 Si at 2.32 to 2.35 Å", "spin_on_each_atom": {"HSE06": 0.027, "DD-PBE0": 0.028, "r²SCAN": 0.022, "PBEsol": 0.027, "PBEsol on the mesh": 0.031}, "spin_in_its_sphere_in_HSE06": {"s": -0.001, "p": -0.001, "d": 0.005}, "isotropic_a_MHz": {"HSE06": 9.15, "DD-PBE0": 7.95, "r²SCAN": 7.09, "PBEsol": 6.14, "PBEsol on the mesh": 5.92}, "axial_b_MHz": {"HSE06": -1.25, "DD-PBE0": -1.38, "r²SCAN": -1.18, "PBEsol": -1.44, "PBEsol on the mesh": -1.62}, "principal_values_in_HSE06_MHz": [11.2, 9.57, 6.65], "axis_of_b_in_HSE06": "0.39 0.65 0.65"}], "agreement_between_methods": {"about": "Each is against HSE06. The overlap is 1 − Σ|s − s′|/Σ(|s| + |s′|) over all atoms, and is 1 where their spins are the same. The counts and the mean are over the shells above that have a principal value of 5 MHz or more in HSE06, and the mean is of the changes' sizes, in the principal value whose axis lies nearest to that of HSE06's largest.", "DD-PBE0": {"overlap_of_the_atoms'_spins": 0.95, "shells_with_the_same_sign_of_a": "5 of 5", "same_strongest_shell": true, "mean_change_in_the_largest_principal_value_percent": 8}, "r²SCAN": {"overlap_of_the_atoms'_spins": 0.97, "shells_with_the_same_sign_of_a": "5 of 5", "same_strongest_shell": true, "mean_change_in_the_largest_principal_value_percent": 8}, "PBEsol": {"overlap_of_the_atoms'_spins": 0.84, "shells_with_the_same_sign_of_a": "5 of 5", "same_strongest_shell": true, "mean_change_in_the_largest_principal_value_percent": 19}}, "host_crystal": {"space_group": "Fd-3m", "primitive_cell_Å": ["0.0000 2.7221 -2.7221", "-2.7221 -2.7221 0.0000", "0.0000 2.7221 2.7221"], "supercell_matrix": [[-3, -6, -3], [-3, 0, 3], [-3, 0, -3]], "nearest_image_Å": 16.3}, "run_times": ["a rough start in PBEsol or PBEsol+U, an HSE06 relaxation, and the couplings in HSE06 and then in the three other methods, and in PBEsol on a mesh, in VASP (216 atoms): 7,508 s on 32 vCPUs (AMD EPYC)."]}